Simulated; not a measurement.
{"formula": "PbSiSe3", "space_group": "C2/m", "property": "refractive index and optical absorption", "method": {"name": "r²SCAN+rVV10 by independent particles, moved to HSE06's gap, without excitons, local fields, phonons or spin–orbit coupling", "program": "dft", "known_error": "In our tests on 54 crystals with direct gaps over 1.2 eV, it missed the refractive index measured below the gap by 3% on average, while Abbe numbers were about a quarter too high, and absorption near the edge was often only half the measured."}, "notes": ["Local fields would lower the index and the absorption most for light polarised perpendicular to its layers. In our tests on four layered semiconductors, that index less the one within the layers was 0.2 to 0.6 too high, so a large birefringence may be half the real one, and a small one many times too small or of the wrong sign. If p, d or f levels of Pb form a band edge, spin–orbit coupling mixes them, which can brighten a weak or forbidden transition, though not one that parity forbids, and can shrink the spread between polarisations.", "The onsets share the error of HSE06's gap. In our tests on 56 compounds of Tl, Pb or Bi, HSE06 without spin–orbit coupling missed the measured gap by 0.5 eV on average, and was usually too wide.", "Coordinates of k are in the reciprocal axes of the conventional cell.", "The remaining notes are on the crystal's structure and ground state.", "Without spin–orbit coupling, the gap in r²SCAN+rVV10 of a compound of Pb, Bi or Po can be far wider than the real one, as it is in PbTe and Bi₂Te₃.", "With spin–orbit coupling a gap in r²SCAN+rVV10 is usually too narrow, so it needn't be nearer the real one than the gap without."], "caution": "Some of these results are doubtful; see the notes after them.", "values": {"refractive_index_at_long_wavelengths": 2.73, "electronic_permittivity": 7.43, "refractive_index_at_589_nm": 2.99, "refractive_index_at_589_nm_by_polarisation": {"at 14° from c": 2.86, "at 18° from a": 2.99, "along b": 3.11}, "birefringence_at_long_wavelengths": 0.189, "birefringence_at_589_nm": 0.253, "abbe_number": null, "onset_of_direct_absorption_at_1_per_μm_eV": 2.9, "onset_above_band_gap_eV": 0.7, "onset_of_direct_absorption_at_10_per_μm_eV": 3.1, "direct_absorption_at_589_nm_per_μm": 0, "efficiency_of_an_ideal_solar_cell_0.5_μm_thick_by_direct_absorption_percent": 6.1}, "structure": {"cell": {"a": 11.252, "b": 9.204, "c": 5.339, "beta": 93.25}, "sites": [["Pb", "4i", 0.189, 0, 0.8747], ["Si", "4g", 0, 0.3308, 0], ["Se", "4i", 0.3965, 0, 0.2334], ["Se", "8j", 0.1256, 0.2076, 0.2546]], "relaxed_in": "r²SCAN+rVV10", "starting_structure": "a calculated one from the Alexandria database"}, "ground_state": {"method": "r²SCAN+rVV10", "program": "dft", "energy_above_hull_meV_per_atom": 28, "magnetic_order": "none"}, "notes_on_the_results": {"notes": ["Every transition is moved up by 0.44 eV, which makes the least direct gap 2.37 eV, as in HSE06. The band gap in HSE06 is 2.20 eV, and without phonons nothing is absorbed between the two.", "The transition across r²SCAN+rVV10's least direct gap, at the zone-boundary point k = (1, 0, 0), is forbidden or nearly so: its Kane energy 2|p|²/m is under 0.01 eV. The first transition at that point whose mean Kane energy is 1 eV or more lies 0.55 eV higher.", "Direct absorption that is under 1 per μm, but can still matter in a thick piece, begins at the least direct gap of 2.37 eV.", "Some polarisation reaches 1 per μm at 2.81 eV, and at 2.94 eV all of them do, a spread of 0.14 eV. The first polarisation lies along b and the last at 34° from a, 90° apart.", "Up to 9 eV, the mean ε₂, smoothed by 0.1 eV, has a peak of 13 at 4.8 eV.", "The mean index rises by 0.2634 from 656 to 486 nm, for an Abbe number of 7.5, which doesn't count, since the crystal absorbs at or near those wavelengths.", "Sunlight (AM1.5G) offers 10.7 mA/cm² above the band gap of 2.20 eV, of which a film 500 nm thick on a mirror, with no reflection at its front, absorbs 3.5 by direct transitions. With only the radiative loss of a perfect absorber with that gap, a film's efficiency would be 6.1%.", "Spin–orbit coupling, which is left out, narrows the least direct gap by 0.20 eV, and may move the onsets by as much."]}, "run_times": {"this_property": ["HSE06 single point with band energies (10 atoms, 45 k-points, bands at 8 k-points): 28 s on 16 vCPUs (Intel Xeon).", "r²SCAN+rVV10 single point with independent-particle optics (10 atoms, 64 k-points, 116 bands, k·p interpolation between the k-points): 40 s on 4 vCPUs (AMD EPYC).", "r²SCAN+rVV10 single point with independent-particle optics (10 atoms, 64 k-points, 1 k-point for the optics, 19 empty bands): 17 s on 4 vCPUs (AMD EPYC).", "Together these used 11 vCPU-minutes."]}}